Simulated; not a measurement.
{"formula": "La5RhZn2", "space_group": "Pbam", "property": "electric field gradients and quadrupole couplings", "method": {"name": "r²SCAN", "program": "dft", "known_error": "In our tests on 74 crystals, 83 quadrupole couplings of various elements lay typically 10% from the measured ones, and within 25% four times in five, though small ones can be far off."}, "notes": ["The gradients are for atoms at rest. Vzz is the tensor's principal value of largest size. A coupling is the size of eQVzz/h, for the isotope's tabulated quadrupole moment Q (Stone, IAEA, INDC(NDS)-0833, 2021). A site's number counts its element's sites in the structure's order."], "caution": "Some of these results are doubtful; see the notes after them.", "structure": {"cell": {"a": 8.073, "b": 11.692, "c": 4.995}, "sites": [["La", "2a", 0, 0, 0], ["La", "4g", 0.1508, 0.2993, 0], ["La", "4h", 0.1758, 0.5911, 0.5], ["Rh", "2c", 0, 0.5, 0], ["Zn", "4h", 0.0659, 0.8486, 0.5]], "relaxed_in": "r²SCAN", "starting_structure": "a calculated one from the Alexandria database"}, "values": {"sites": {"La1": {"Vzz_1e21_V_per_m2": -14.5, "asymmetry": 0.75, "Vzz_axis": "along c", "isotope": "139La", "quadrupole_coupling_size_MHz": 72.2, "highest_NQR_line_MHz": 14.5}, "La2": {"Vzz_1e21_V_per_m2": 14.1, "asymmetry": 0.0, "Vzz_axis": "towards a neighbouring Rh", "isotope": "139La", "quadrupole_coupling_size_MHz": 70.2, "highest_NQR_line_MHz": 15.0}, "La3": {"Vzz_1e21_V_per_m2": 3.9, "asymmetry": 0.39, "Vzz_axis": "towards a neighbouring Zn", "isotope": "139La", "quadrupole_coupling_size_MHz": 19.4, "highest_NQR_line_MHz": 4.1}, "Rh": {"Vzz_1e21_V_per_m2": 23.0, "asymmetry": 0.26}, "Zn": {"Vzz_1e21_V_per_m2": 3.4, "asymmetry": 0.25, "isotope": "67Zn", "quadrupole_coupling_size_MHz": 10.0, "highest_NQR_line_MHz": 2.97}}}, "ground_state": {"method": "r²SCAN", "program": "dft", "energy_above_hull_meV_per_atom": 29, "magnetic_order": "none"}, "notes_on_the_results": {"notes": ["At Rh and Zn, a coarser mesh of k-points may change the gradient by up to a quarter, or by 0.04 × 10²¹ V/m² where it is small."]}, "run_times": {"this_property": ["r²SCAN single point with electric field gradients, 2 runs (16 atoms): 18 s (384 k-points) and 33 s (180 k-points) on 16 vCPUs."]}}